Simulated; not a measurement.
{"formula": "Mg2Te2O7", "space_group": "Cm", "property": "point defect", "of": {"defect": "O vacancy", "site": ["O", "4b", 0.386, 0.1922, 0.6793]}, "method": {"name": "r²SCAN supercell at one k-point, searched from several starting structures in PBEsol, corrected for its size, and set against HSE06's band edges", "program": "VASP 6.6.1, with our DFT code for the band edges and the permittivity, and pydefect 0.10.1 for the correction", "known_error": "Seven anion vacancies' levels were 0.6 eV from measured ones on average; formation energies were 0.5 eV off for Schottky and Frenkel pairs, nearly all in halides, and a like calculation of neutral oxygen vacancies was 0.8 eV off."}, "notes": ["The remaining notes are on the crystal's structure and ground state.", "The gap in r²SCAN is typically 20 to 30% too narrow, by our tests."], "caution": "Some of these results are doubtful; see the notes after them.", "structure": {"cell": {"a": 6.773, "b": 8.132, "c": 5.298, "beta": 96.07}, "sites": [["Mg", "4b", 0, 0.1984, 0], ["Te", "2a", 0.2654, 0, 0.567], ["Te", "2a", 0.7218, 0, 0.371], ["O", "2a", 0.0524, 0, 0.3054], ["O", "2a", 0.0801, 0, 0.8094], ["O", "2a", 0.4293, 0, 0.2801], ["O", "4b", 0.2349, 0.3285, 0.1356], ["O", "4b", 0.386, 0.1922, 0.6793]], "relaxed_in": "r²SCAN", "starting_structure": "a calculated one from the Alexandria database"}, "values": {"host_band_gap_eV": 4.49, "stable_charges": [2, 0], "further_charges_may_be_stable": true, "transition_levels": [{"charges": "+2/0", "above_valence_band_eV": 1.83, "below_conduction_band_eV": 2.66}], "formation_energy_with_fermi_level_at_valence_band_top_eV": {"+2": -2.82, "+1": -0.58, "0": 0.84}, "formation_energy_with_fermi_level_in_mid_gap_eV": 0.84, "growth_for_these_energies": {"chemical_potentials_from_elements_at_0_K_eV": {"O": -0.98}, "in_equilibrium_with": ["the phases into which the crystal would decompose, in its place", "solid MgTeO₄ from the Materials Project", "solid Mg₃TeO₆ from the Materials Project", "solid Mg₂Te₃O₈ from the Materials Project"]}, "capture_of_a_carrier": {"charge_before": 2, "captures": "electron", "zero_phonon_line_eV": 2.25, "relaxation_energy_eV": 1.43, "mean_phonon_energy_meV": 40, "huang_rhys_factor": 35.5, "classical_barrier_to_nonradiative_capture_eV": 0.12, "emission_peak_if_radiative_eV": 0.82, "emission_width_at_300_K_eV": 0.7}}, "ground_state": {"method": "r²SCAN", "program": "our DFT code", "energy_above_hull_meV_per_atom": 59, "magnetic_order": "none"}, "notes_on_the_results": {"notes": ["From another starting structure this defect rearranged the whole cell, so a lower form exists, its energies are upper limits, and its levels may be wrong.", "Charges from +2 to −2 were calculated, in a supercell of 66 atoms whose images lie 9.7 Å apart. There, at one mean-value k-point, away from Γ, VASP relaxed 19 defect structures with PBEsol, and then, with r²SCAN, the best at each charge that the defect held. A relaxation stops, often at its first step in the second functional, once it is predicted to gain under 4 meV more in the first or 8 meV in the second, and that gain is counted. One that runs out of steps may have up to 50 meV left. The size correction (after Kumagai and Oba) uses a static permittivity of 6.9 to 15.8 by axis. Of three sites it is on the one that is lowest at a charge of 0, by 0.31 and 2.16 eV in PBEsol. Its other charges were started only there, and on another site its levels may differ. Of the five sites that O has, only three were calculated.", "Aligned by the mean electrostatic potential, HSE06's valence-band top lies 0.63 eV below r²SCAN's, and its conduction-band bottom 0.38 eV above r²SCAN's, whose gap is 3.48 eV with the supercell's settings. These values leave out spin–orbit coupling, which hardly changes the ground state's gap. Unless it is said below, a deep level stays put while those edges move, so its depth changes by that edge's shift.", "The level (+2/0) takes more than one electron at once (negative U), and there the charge +1 lies 0.41 eV higher.", "At a charge of 0, its nearest Te (at first 1.83 Å away) moves about 0.25 Å inwards, and its nearest Mg (at first 2.00 Å away) moves about 0.25 Å outwards. At a charge of +2, one O atom nearby moves 2.5 Å, into the empty site (so that the vacancy is then on that atom's site), and then has 1 Te at 1.81 Å and 1 Mg at 2.07 Å. At a charge of −2, its nearest Te (at first 1.83 Å away) moves about 0.2 Å inwards, and its nearest Mg (at first 2.00 Å away) moves about 0.3 Å outwards.", "By these energies the crystal can't form from O₂ at 1000 K and 1 bar (−1.10 eV for O), so, of the growths that its competing phases allow, the one that needs the least of that gas is taken, whether or not it is the best. These energies put the crystal 59 meV per atom above its competing phases of other formulas, so it is taken as level with them, which narrows the chemical potentials' range or fixes them.", "At a charge of +2 the defect can capture an electron from the conduction-band bottom, which frees 2.25 eV. The atoms then move, by 4.7 amu^½ Å in mass-weighted distance, and give 1.43 eV to phonons, so the emission peaks at 0.82 eV. Of that relaxation, 0.32 eV is the correction for the cell's size, mostly for the ions' polarisation beyond it. The motion and its forces are only those within the cell. By the forces that set off that motion, the phonons' mean energy is 40 meV, and so the Huang–Rhys factor is 36. That makes the band 0.56 eV wide at half its height in the cold, and 0.70 eV at 300 K. The two states' parabolas cross 0.12 eV up, which is the classical barrier to capture without light. Any error in HSE06's gap passes into these energies. This capture is at the level (+2/+1), 2.24 eV above the valence-band top and 2.25 eV below the conduction-band bottom. That isn't among the levels above, since the state at a charge of +1 misses being stable by 0.41 eV where it comes nearest. In that state, with one unpaired electron and 87% of the atoms' spin on three O and one Te, one O atom nearby moves 2.6 Å, into the empty site (so that the vacancy is then on that atom's site), and then has 1 Te at 1.86 Å and 1 Mg at 1.98 Å. Stiff modes rule the phonons' mean energy, so the Huang–Rhys factor is a lower bound. The electron is taken from its band's edge, though by this method it first traps itself in this crystal, by 1.12 eV, which would lower the zero-phonon line by as much. In our tests in GaN, this method's emission peaks were 0.15 to 0.9 eV too low.", "At a charge of −2, but for the move of the conduction-band bottom to HSE06's, electrons are bound hardly more deeply than in the perfect crystal, if at all, and may lie on the host. So that charge isn't counted. Whether a charge more negative than 0 is stable isn't known, since that turns on an energy that this method can't give.", "These numbers aren't settled, and are only for information. With the Fermi level at the valence-band top, the formation energy came out at 4.50 eV at a charge of −1 and 7.79 eV at −2. Counted from the valence-band top, the runs put the level (0/−2) at 3.47 eV.", "With the Fermi level less than 1.41 eV above the valence-band top its energy is below zero, so it would form until it had pushed the Fermi level back. No growth is in equilibrium with so unstable a crystal. Its own atoms' chemical potentials are on average 0.06 eV higher than those that are used, and one element's may be many times that, which would shift the formation energies, but not the levels.", "At a charge of +2 the vacancy has moved from the site that is named to a neighbouring one, which may be of another kind. Only the nearest neighbours are listed, so longer bonds may be left out. HSE06 often makes so wide a gap too narrow, by a few tenths of an eV or, in the widest, by over 2 eV, so levels may lie further from one edge or both than is given, and one just inside the true gap may be missed. The edges' error also passes into the formation energies of charged states, and of those with a shallow or localised carrier.", "The remark that a lower form exists rests on a run at a charge of −4, beyond the charges that were calculated here. So a further charge may be stable, but that doesn't show a lower form at any of these."]}, "run_times": {"this_property": ["Our DFT code, r²SCAN single point (11 atoms, 75 k-points): 12 s on 4 vCPUs (Intel Xeon).", "Our DFT code, HSE06 single point with band energies (11 atoms, 42 k-points, bands at 1 k-point): 25 s on 16 vCPUs (AMD EPYC).", "Our DFT code, r²SCAN single point with band energies (11 atoms, 144 k-points, bands at 4 k-points): 15 s on 4 vCPUs (Intel Xeon).", "Our DFT code, r²SCAN DFPT Γ-point phonons, permittivity and Born charges with their ground state (11 atoms, 75 k-points, further k-points of its own for the field's response): 18 s on 16 vCPUs (AMD EPYC).", "pydefect, finite-size charge corrections, 18 runs: 2 to 3 s each on 4 vCPUs, summing to 38 s.", "Its runs, timed or not, include those on the perfect crystal, and any on an element, but not those behind its hull of competing phases."]}}